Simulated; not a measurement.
{"formula": "MoNi12Ge3", "space_group": "P4/mmm", "property": "Bader charges", "method": {"name": "r²SCAN, with Bader's analysis of the density", "program": "our DFT code", "known_error": "In our tests on over 100 crystals, our DFT code's and VASP's mean charges of an element differed by 0.01 e in the median, and by about 0.3 e at most, in perchlorates, where our DFT code's match a calculation with all the electrons."}, "notes": ["Sites are numbered by element in the order of the structure's list, and are given only where an element's atoms differ by 0.05 e or more.", "A Bader charge is not an oxidation state: in a salt it's usually smaller, and in an alloy it also counts how the atoms share the space.", "Our own script averages the atoms' charges, and gives any maximum of the density on a bond between two like atoms of a non-metal or metalloid to those atoms.", "Electrons between the atoms, as in an electride, count as an atom's unless the density has a maximum there."], "structure": {"cell": {"a": 3.549, "c": 14.201}, "sites": [["Mo", "1a", 0, 0, 0], ["Ni", "1c", 0.5, 0.5, 0], ["Ni", "1d", 0.5, 0.5, 0.5], ["Ni", "2h", 0.5, 0.5, 0.2508], ["Ni", "4i", 0, 0.5, 0.1261], ["Ni", "4i", 0, 0.5, 0.3758], ["Ge", "1b", 0, 0, 0.5], ["Ge", "2g", 0, 0, 0.2555]], "relaxed_in": "r²SCAN", "starting_structure": "a calculated one from the Alexandria database"}, "values": {"mean_charges_e": {"Mo": 0.78, "Ni": -0.11, "Ge": 0.18}, "charges_of_unlike_sites_e": {"Ni1": -0.23, "Ni2": -0.07, "Ni3": -0.07, "Ni4": -0.15, "Ni5": -0.07}, "mean_basin_volumes_Å3": {"Mo": 12.6, "Ni": 10.7, "Ge": 12.5}}, "ground_state": {"method": "r²SCAN", "program": "our DFT code", "energy_above_hull_meV_per_atom": 28, "magnetic_order": "none"}, "run_times": {"this_property": ["Our DFT code, r²SCAN single point with Bader charges (16 atoms, 1,176 k-points): 26 s on 16 vCPUs (AMD EPYC)."]}}